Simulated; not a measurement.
{"formula": "MgTiMo(PO4)3", "space_group": "R3c", "property": "Bader charges", "method": {"name": "r²SCAN+U (U = 1.4 eV on Ti and 2.7 eV on Mo), with Bader's analysis of the density", "program": "our DFT code", "known_error": "In our tests on over 100 crystals, our DFT code's and VASP's mean charges of an element differed by 0.01 e in the median, and by about 0.3 e at most, in perchlorates, where our DFT code's match a calculation with all the electrons."}, "notes": ["Sites are numbered by element in the order of the structure's list, and are given only where an element's atoms differ by 0.05 e or more.", "A Bader charge is not an oxidation state: in a salt it's usually smaller, and in an alloy it also counts how the atoms share the space.", "Our own script averages the atoms' charges, and gives any maximum of the density on a bond between two like atoms of a non-metal or metalloid to those atoms.", "The remaining notes are on the crystal's structure and ground state.", "The gap in r²SCAN+U may be too narrow, but a U on Mo or W can also open a gap in a crystal that is really a metal.", "r²SCAN+U can choose the wrong magnetic order, or give one to a crystal that really has none."], "caution": "The crystal's structure or ground state is in some doubt; see the notes after the results.", "values": {"mean_charges_e": {"Mg": 1.8, "Ti": 2.47, "Mo": 2.13, "P": 3.9, "O": -1.51}, "charges_of_unlike_sites_e": {"O1": -1.55, "O2": -1.52, "O3": -1.42, "O4": -1.54}, "mean_basin_volumes_Å3": {"Mg": 5.3, "Ti": 7.1, "Mo": 12.1, "P": 2.8, "O": 15.7}}, "structure": {"cell": {"a": 8.663, "c": 20.751}, "sites": [["Mg", "6a", 0, 0, -0.0015], ["Ti", "6a", 0, 0, 0.1441], ["Mo", "6a", 0, 0, 0.3573], ["P", "18b", 0.0084, 0.3013, 0.2489], ["O", "18b", 0.0111, 0.1877, 0.9246], ["O", "18b", 0.0246, 0.2152, 0.3088], ["O", "18b", 0.1434, 0.4782, 0.8555], ["O", "18b", 0.1736, 0.4886, 0.2389]], "relaxed_in": "r²SCAN+U (U = 1.4 eV on Ti and 2.7 eV on Mo)", "starting_structure": "a calculated one from the Materials Project"}, "ground_state": {"method": "r²SCAN+U", "program": "our DFT code", "energy_above_hull_meV_per_atom": 34, "magnetic_order": "ferromagnetic", "kind_of_order_is_decided_in_this_method": false}, "notes_on_the_results": {"notes": ["The remaining notes are on the crystal's structure and ground state.", "The magnetic order is undecided, since the lowest states are too close to rank with confidence.", "The gap depends on the order: in r²SCAN+U and on the same k-points, another state, with opposed spins and no net moment, has a gap that is 0.17 eV wider."]}, "run_times": {"this_property": ["Our DFT code, r²SCAN+U single point with Bader charges (36 atoms, 108 k-points, spin-polarised): 71 s on 16 vCPUs (AMD EPYC)."]}}